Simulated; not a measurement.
{"formula": "C10H9N3O2S2", "space_group": "P-1", "property": "refractive index and optical absorption", "method": {"name": "r²SCAN+rVV10 by independent particles, moved to HSE06's gap, without excitons, local fields, phonons or spin–orbit coupling", "program": "dft", "known_error": "In our tests on three crystals of molecules or rare-gas atoms the refractive index was 6 to 9% too high, partly because their relaxed cells are denser than the measured ones."}, "notes": ["Local fields, which are strong in a molecule or a molecular ion, would lower the index most along its bonds, and can halve the birefringence, though they hardly changed a carbonate's.", "The onsets rest on HSE06's gap, which is too narrow in such crystals, and leave out excitons, which lower a real edge and so take back much of that error, or reverse it. In our two tests, that gap lay 0.3 and 0.4 eV above the measured edge of absorption.", "Coordinates of k are in the reciprocal axes of the conventional cell."], "caution": "The crystal's structure or ground state is in some doubt; see the notes after the results.", "structure": {"cell": {"a": 6.07, "b": 7.927, "c": 11.885, "alpha": 82.62, "beta": 76.42, "gamma": 89.75}, "sites": [["C", "2i", 0.0108, 0.3252, 0.1551], ["C", "2i", 0.1458, 0.2608, 0.6827], ["C", "2i", 0.2363, 0.8592, 0.5624], ["C", "2i", 0.24, 0.7036, 0.9779], ["C", "2i", 0.2626, 0.9913, 0.627], ["C", "2i", 0.2842, 0.1791, 0.2321], ["C", "2i", 0.3663, 0.7164, 0.5644], ["C", "2i", 0.4222, 0.9788, 0.6931], ["C", "2i", 0.4432, 0.167, 0.3034], ["C", "2i", 0.4724, 0.2996, 0.3686], ["H", "2i", 0.0239, 0.3546, 0.6639], ["H", "2i", 0.1056, 0.2178, 0.7767], ["H", "2i", 0.1104, 0.871, 0.5107], ["H", "2i", 0.2691, 0.0712, 0.185], ["H", "2i", 0.2499, 0.43, 0.3124], ["H", "2i", 0.3169, 0.3176, 0.6554], ["H", "2i", 0.3436, 0.615, 0.5148], ["H", "2i", 0.3868, 0.4787, 0.9225], ["H", "2i", 0.4486, 0.0783, 0.7435], ["O", "2i", 0.1224, 0.1243, 0.6188], ["O", "2i", 0.3516, 0.4413, 0.3664], ["N", "2i", 0.1327, 0.5517, 0.8431], ["N", "2i", 0.161, 0.3136, 0.2233], ["N", "2i", 0.267, 0.5706, 0.9163], ["S", "2i", 0.0143, 0.8184, 0.9439], ["S", "2i", 0.3931, 0.75, 0.0699]], "relaxed_in": "r²SCAN+rVV10", "starting_structure": "a measured one from the Crystallography Open Database"}, "values": {"refractive_index_at_long_wavelengths": 2.04, "electronic_permittivity": 4.14, "refractive_index_at_589_nm": 2.36, "refractive_index_at_589_nm_by_polarisation": {"at 55° from c": 1.59, "at 23° from b": 2.06, "at 33° from a": 3.14}, "birefringence_at_long_wavelengths": 0.925, "birefringence_at_589_nm": 1.548, "abbe_number": null, "onset_of_direct_absorption_at_1_per_μm_eV": 2.38, "onset_above_band_gap_eV": 0.09, "onset_of_direct_absorption_at_10_per_μm_eV": 2.46, "direct_absorption_at_589_nm_per_μm": 0, "efficiency_of_an_ideal_solar_cell_0.5_μm_thick_by_direct_absorption_percent": 14.6}, "ground_state": {"method": "r²SCAN+rVV10", "program": "dft", "energy_above_hull_meV_per_atom": 275, "magnetic_order": "none"}, "notes_on_the_results": {"notes": ["Every transition is moved up by 0.67 eV, which makes the least direct gap 2.31 eV, as in HSE06. That is also its band gap, to within 0.02 eV.", "The transition across r²SCAN+rVV10's least direct gap, at the zone-boundary point k = (0, 0, 0.5), is forbidden or nearly so: its Kane energy 2|p|²/m is under 0.01 eV. The first transition at that point whose mean Kane energy is 1 eV or more lies 0.81 eV higher.", "Some polarisation reaches 1 per μm at 2.35 eV, and at 3.16 eV all of them do, a spread of 0.81 eV. The first polarisation lies at 37° from c and the last at 36° from c, 72° apart.", "Up to 9 eV, the mean ε₂, smoothed by 0.1 eV, has 6 peaks, of which the lowest in energy and the most prominent are 4.9 at 2.6 eV, 4.2 at 3.2 eV, 2.6 at 5.4 eV and 2.5 at 8.2 eV.", "The mean index rises by 0.5553 from 656 to 486 nm, for an Abbe number of 2.4, which doesn't count, since the crystal absorbs at or near those wavelengths.", "Sunlight (AM1.5G) offers 9.0 mA/cm² above the band gap of 2.30 eV, of which a film 500 nm thick on a mirror, with no reflection at its front, absorbs 8.0. With only the radiative loss of a perfect absorber with that gap, a film's efficiency would be 14.6%.", "The remaining notes are on the crystal's structure and ground state.", "Its volume ends 6% smaller than in the measured structure from which it began. The calculation leaves out thermal and zero-point expansion.", "In our tests on crystals of molecules, so narrow a gap in r²SCAN+rVV10 was typically 25 to 40% narrower than HSE06's, which may itself be too narrow."]}, "run_times": {"this_property": ["HSE06 single point with band energies (52 atoms, 20 k-points, bands at 8 k-points): 24 s on 32 vCPUs (AMD EPYC).", "r²SCAN+rVV10 single point with independent-particle optics (52 atoms, 36 k-points, 218 bands, k·p interpolation between the k-points): 42 s on 16 vCPUs (AMD EPYC).", "r²SCAN+rVV10 single point with independent-particle optics (52 atoms, 36 k-points, 1 k-point for the optics, 69 empty bands): 30 s on 16 vCPUs (AMD EPYC).", "Together these used 32 vCPU-minutes."]}}